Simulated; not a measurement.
{"formula": "Cs3Sm2TbS6", "space_group": "C2/m", "property": "relaxed structure and formation energy", "method": {"name": "r²SCAN+rVV10", "program": "our DFT code"}, "notes": ["A learned potential took the relaxation's first steps, and DFT finished it. No distortion of lower symmetry was looked for, except any that an order of spins or orbitals brings, so the crystal may be unstable against one.", "The hull is built from a list of measured and predicted phases of these elements, in the same method. Most of those were relaxed by a learned potential and then loosely by DFT, which in a few left the potential's cell as it was.", "A label such as Cs1 counts that element's sites, in the structure's order.", "The formation energy is relative to bcc Cs, rhombohedral Sm, hcp Tb (taken without spin, though weak 5d moments would lower that metal by about 20 meV per atom in r²SCAN with 4f frozen) and orthorhombic S₈.", "Our list of phases has no other structure of this formula, so none was compared.", "Sm and Tb are calculated as trivalent, with their 4f electrons held in the core, so those moments and levels are left out. Their PAW files are pslibrary's, regenerated with an added f projector that was set by agreement with VASP.", "Holding 4f in the core leaves false steps in formation energy from one lanthanide to the next. The energy above the hull mostly cancels these steps. A frozen 4f shell overstates the lanthanides' contraction. In our r²SCAN tests against measured cells, insulators' volumes were typically 2% too large with Pr or Nd and 1 to 2% too small with Dy to Tm, against 0.5% too large with Y, La or Lu. Sm's empty 4f level may really lie below the conduction band, and narrow the gap.", "The gap in r²SCAN+rVV10 is usually too narrow, unless a real 4f level lies inside it."], "structure": {"cell": {"a": 7.139, "b": 12.366, "c": 8.384, "beta": 106.49}, "sites": [["Cs", "2a", 0, 0, 0], ["Cs", "4g", 0, 0.3326, 0], ["Sm", "4h", 0, 0.1666, 0.5], ["Tb", "2d", 0, 0.5, 0.5], ["S", "4i", 0.2328, 0, 0.6857], ["S", "8j", 0.2263, 0.3355, 0.6853]], "relaxed_in": "r²SCAN+rVV10", "before_relaxation": {"source": "a calculated one from the Alexandria database", "space_group": "C2/m", "cell": {"a": 7.229, "b": 12.52, "c": 8.435, "beta": 106.6}, "sites": [["Cs", "2a", 0, 0, 0], ["Cs", "4g", 0, 0.3326, 0], ["Sm", "4h", 0, 0.1666, 0.5], ["Tb", "2d", 0, 0.5, 0.5], ["S", "4i", 0.2323, 0, 0.6842], ["S", "8j", 0.2258, 0.3354, 0.6838]]}}, "values": {"formation_energy_eV_per_atom": -2.161, "energy_above_hull_meV_per_atom": 4, "band_gap_eV": 2.39, "gap_is_direct": false, "least_direct_gap_eV": 2.68, "density_g_per_cm3": 4.92, "volume_Å3_per_atom": 29.57, "magnetic_order_without_4f_moments": "none", "dimensions_of_bonding": 3, "is_polar": false, "nearest_neighbours_Å": {"Tb–S": 2.78, "Sm–S": 2.82, "Cs–S": 3.46}, "neighbours": {"Cs1": "6 S (4 at 3.46 and 2 at 3.49 Å)", "Cs2": "6 S (2 at 3.46, 2 at 3.47 and 2 at 3.49 Å)", "Sm": "6 S at 2.82 Å [SmS₆ octahedron, angles 85 to 95°]", "Tb": "6 S at 2.78 Å [TbS₆ octahedron, angles 86 to 94°]", "S1": "1 Tb at 2.78 Å, 2 Sm at 2.82 Å and 3 Cs (2 at 3.47 and 1 at 3.49 Å)", "S2": "1 Tb at 2.78 Å, 2 Sm at 2.82 Å and 3 Cs (2 at 3.46 and 1 at 3.49 Å)"}, "lowest_mixture_of_other_formulas": [{"formula": "CsSmS2", "space_group": "P6_3/mmc", "share_of_atoms": 0.667, "formation_energy_eV_per_atom": -2.157, "structure_is_by_analogy": true}, {"formula": "CsTbS2", "space_group": "P6_3/mmc", "share_of_atoms": 0.333, "formation_energy_eV_per_atom": -2.178, "structure_is_from": "the Materials Project"}], "energy_above_that_mixture_meV_per_atom": 4}, "notes_on_the_results": {"notes": ["Through its 6 S, Sm shares edges with 3 Sm and 3 Tb. Through its 6 S, Tb shares edges with 6 Sm. That count leaves out Cs.", "No moments survive from a start with parallel spins.", "The band gap is indirect, from Γ to the zone-boundary point k = (0.5, 0.5, −0.5). The least direct gap lies at a point near k = (0.5, 0.39, −0.5). Here k is in the reciprocal axes of the conventional cell."], "on_the_method": {"known_error": "On compounds with a large volume per atom in our tests, it missed measured formation enthalpies by 0.06 eV per atom and volumes by 1.7% on average. Its competing phases and elements may have used any of our builds. Put on one zero, their energies agreed within 0.13 meV per atom in nine of ten, but about one magnetic run in fifty ended in another state."}}, "run_times": {"relaxation_and_ground_state": ["The learned potential PET-OMat, first guess at the structure, which DFT may not use (12 atoms): 12 s on 4 vCPUs (AMD EPYC).", "Our DFT code, r²SCAN+rVV10 single point (12 atoms, 24 k-points, spin-polarised): 47 s on 4 vCPUs (Intel Xeon).", "Our DFT code, r²SCAN+rVV10 single point (12 atoms, 108 k-points): 11 s on 16 vCPUs (Intel Xeon).", "Our DFT code, r²SCAN+rVV10 relaxation (12 atoms, 24 k-points, 4 steps): 8 s on 16 vCPUs (Intel Xeon).", "Our DFT code, r²SCAN+rVV10 single point with band energies, 3 runs (12 atoms, 30 k-points): from 9 s (bands at 51 k-points) to 13 s (bands at 77 k-points) on 16 vCPUs (Intel Xeon), summing to 33 s.", "Together these used 18 vCPU-minutes."]}}